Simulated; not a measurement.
{"formula": "K4LaTb3Se8", "space_group": "R-3m", "property": "effective masses", "method": {"name": "r²SCAN+rVV10 without spin–orbit coupling or phonons, as the bare bands' conductivity masses, averaged over each edge's carriers at 300 K", "program": "Our DFT code and BoltzTraP2 26.3.1", "known_error": "We have no test with 4f electrons in the core, and in our tests against HSE06 with spin–orbit coupling, r²SCAN's mean masses were 8% off for the electrons of 12 semiconductors and 13% off for the holes of nine, which were mostly too light."}, "notes": ["A carrier's mass is the harmonic mean over directions.", "The distance to the next band is the least at one k-point, among the states within 0.1 eV of the edge.", "Real 4f levels, which are left out, can lie within the gap, and then take the place of a band edge.", "Spin–orbit coupling splits a degenerate valence top, and can make the holes' density-of-states mass lighter.", "The calculated cell is nearly 4 copies of a smaller one. That folds the bands, so the next band can be the same one, brought from another wavevector.", "The remaining notes are on the crystal's structure and ground state.", "Tb is calculated as trivalent, with its 4f electrons held in the core, so their moment and levels are left out. Its PAW file is pslibrary's, regenerated with an added f projector that was set by agreement with VASP.", "The gap in r²SCAN+rVV10 is usually too narrow, but the 4f levels that are left out, above all Pr's and Tb's, can really lie inside a wide gap, and make the real one narrower still."], "structure": {"cell": {"a": 8.487, "c": 22.666}, "sites": [["K", "3a", 0, 0, 0], ["K", "9e", 0.5, 0, 0], ["La", "3b", 0, 0, 0.5], ["Tb", "9d", 0.5, 0, 0.5], ["Se", "6c", 0, 0, 0.2358], ["Se", "18h", 0.1616, 0.8384, 0.0963]], "relaxed_in": "r²SCAN+rVV10", "starting_structure": "a calculated one from the Alexandria database"}, "values": {"electron_mass_mₑ": 0.6, "electron_masses_by_direction_mₑ": {"in the ab plane": 0.54, "along c": 0.79}, "electron_density_of_states_mass_mₑ": 1.1, "effective_density_of_conduction_states_at_300_K_per_cm3": 2.8e+19, "distance_to_the_next_conduction_band_eV": 0.0, "hole_mass_mₑ": 0.78, "hole_masses_by_direction_mₑ": {"in the ab plane": 0.57, "along c": 2.9}, "hole_density_of_states_mass_mₑ": 1.5, "effective_density_of_valence_states_at_300_K_per_cm3": 4.6e+19, "distance_to_the_next_valence_band_eV": 0.0}, "ground_state": {"method": "r²SCAN+rVV10", "program": "our DFT code", "energy_above_hull_meV_per_atom": 7, "magnetic_order_without_4f_moments": "none"}, "notes_on_the_results": {"notes": ["Two bands meet at the conduction bottom, to within 5 meV.", "Two bands meet at the valence top, to within 5 meV."]}, "run_times": {"this_property": ["Our DFT code, r²SCAN+rVV10 single point with band energies, 6 runs (16 atoms, 25 k-points): from 15 s (bands at 19 k-points) to 54 s (bands at 320 k-points) on 16 vCPUs (Intel Xeon), summing to 3.4 min.", "BoltzTraP2, band interpolation and Boltzmann transport (16 atoms, 7 bands, 451 irreducible k-points): 11 s on 4 vCPUs (AMD EPYC).", "Together these used 56 vCPU-minutes."]}}